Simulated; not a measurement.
{"formula": "BaZn3Sb3", "space_group": "P6_3/m", "property": "orbital make-up of the electronic states", "method": {"name": "r²SCAN+rVV10, with Löwdin's projections of the states", "program": "our DFT code", "known_error": "In our tests on 61 crystals, our DFT code and VASP agreed within 0.05 eV on a centre and 1 point on a share nine times in ten, but another choice of orbitals often changes a share by 10 to 60% of itself, and typically moves a centre by 0.1 eV, or by 0.3 for an early metal's d and 0.7 for a metal's p."}, "notes": ["Our DFT code projects the states on free atoms' orbitals, made orthogonal by Löwdin's method, and our own script averages over energy, so counts and shares are approximate.", "A shell's centre is the mean energy of the middle 80% of its filled states, over all its element's atoms, and its marks are the means around their 10% and 90% points. Its count includes its share of the bonds, so a formally empty shell has one too.", "In our tests against measurement (in arXiv:1505.05245 and arXiv:2007.11150), r²SCAN put the d states of Zn and Cd 1.6 to 3.2 eV too high.", "Energies are from the Fermi level, and states are counted down to −17 eV. A shell may have gaps between its marks, so its centre is a mean and needn't be a level. Weight in a distant band can pull a mark far out, and the centre too.", "Densities of states are of both spins, and are converged to about 5%, except beside narrow peaks and in dips. Those at the Fermi level are averaged over about 0.1 eV, so beside a steep edge they take in its tail.", "The rest of the states lies in shells that aren't named, such as most elements' outer s, or in no orbital, as between the atoms. Most metals' empty p shells aren't projected on, so their neighbours' counts and shares take in part of that weight.", "The empty d shell of Ba is projected on for the shares, and not for the counts.", "The d shell of Ba is wide enough to take in part of the neighbours' states, so its weight at the Fermi level can be too high.", "These states are calculated without spin–orbit coupling, which would split Ba 5p and Sb 5p."], "values": {"filled_shells": {"Ba 5p": {"electrons_per_atom": 6.0, "centre_eV": -13.59, "lower_mark_eV": -13.7, "upper_mark_eV": -12.9}, "Zn 3d": {"electrons_per_atom": 10.0, "centre_eV": -7.22, "lower_mark_eV": -7.4, "upper_mark_eV": -7.0}, "Sb 5s": {"electrons_per_atom": 1.8, "centre_eV": -9.08, "lower_mark_eV": -10.1, "upper_mark_eV": -4.8}, "Sb 5p": {"electrons_per_atom": 4.4, "centre_eV": -2.17, "lower_mark_eV": -5.2, "upper_mark_eV": -0.5}}, "states_at_the_fermi_level_per_eV_per_atom": 0.38, "mean_states_per_eV_per_atom_in_ranges_from_the_fermi_level": {"−1.5 to 0 eV": 0.55, "−0.3 to 0 eV": 0.41, "0 to 0.3 eV": 0.34, "0 to 1.5 eV": 0.12}, "shares_at_the_fermi_level_percent": {"Sb 5p": 83, "Ba 5d": 6, "Zn 3d": 2, "Sb 5s": 1, "the rest": 8}, "states_at_the_fermi_level_per_eV_per_atom_of_its_element": {"Ba 5d": 0.15, "Zn 3d": 0.02, "Sb 5s": 0.009, "Sb 5p": 0.72}}, "structure": {"cell": {"a": 10.4, "c": 4.574}, "sites": [["Ba", "2c", "1/3", "2/3", 0.25], ["Zn", "6h", 0.4044, 0.0625, 0.25], ["Sb", "6h", 0.3975, 0.3144, 0.25]], "relaxed_in": "r²SCAN+rVV10", "starting_structure": "a calculated one from the Alexandria database"}, "ground_state": {"method": "r²SCAN+rVV10", "program": "our DFT code", "energy_above_hull_meV_per_atom": 103, "magnetic_order": "none"}, "notes_on_the_results": {"notes": ["Within 1.5 eV of the Fermi level the density of states, per eV and atom and averaged over about 0.1 eV, is highest (0.68) at −1.25 eV. Unaveraged, it is under 0.002, as in a gap or a very light band, from about +0.58 to +0.93 eV."]}, "run_times": {"this_property": ["Our DFT code, r²SCAN+rVV10 single point with density of states, 2 runs (14 atoms, 128 k-points, 896-point k-mesh for the density of states): 21 to 41 s each on 16 vCPUs.", "Of these, the runs added for the analysis of the shells (methods run: r²SCAN+rVV10) used 5.6 vCPU-minutes.", "Of these, the runs added for the analysis of the Fermi level (methods run: r²SCAN+rVV10) used 11 vCPU-minutes.", "A calculation may also rest on runs that weren't added for it."]}}